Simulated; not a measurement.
{"formula": "MgInMoO4", "space_group": "Imma", "property": "altermagnetism and spin splitting", "method": {"name": "r²SCAN+U (U = 2.7 eV on Mo)", "program": "dft", "known_error": "Its classing of a given order agreed with a second analysis for all 137 antiferromagnets in our tests, so it is as sure as the calculated order and structure."}, "notes": ["The remaining notes are on the crystal's structure and ground state.", "The gap in r²SCAN+U may be too narrow, but a U on Mo or W can also open a gap in a crystal that is really a metal.", "r²SCAN+U can choose the wrong magnetic order, or give one to a crystal that really has none."], "caution": "The crystal's structure or ground state is in some doubt; see the notes after the results.", "structure": {"cell": {"a": 6.344, "b": 6.128, "c": 8.976}, "sites": [["Mg", "4e", 0, 0.25, 0.6245], ["In", "4c", 0.25, 0.25, 0.25], ["Mo", "4a", 0, 0, 0], ["O", "8h", 0, 0.0089, 0.2393], ["O", "8i", 0.2397, 0.25, 0.0063]], "relaxed_in": "r²SCAN+U (U = 2.7 eV on Mo)", "starting_structure": "a calculated one from the Alexandria database"}, "values": {"is_altermagnet": false, "largest_spin_moment_within_a_sphere_μB": 1.78, "best_other_order_less_best_altermagnet_meV_per_magnetic_atom": -0.6}, "ground_state": {"method": "r²SCAN+U", "program": "dft", "energy_above_hull_meV_per_atom": 28, "magnetic_order": "antiferromagnetic"}, "notes_on_the_results": {"notes": ["In the calculated order, spins are opposed in all of the Mo–Mo pairs at 3.06 Å. The real crystal's pattern can be another.", "It isn't an altermagnet, since a translation takes one spin's atoms to the other's, which makes the two spins' bands the same at every k-point. Of the orders that were searched, the best altermagnet lies 0.6 meV per Mo higher. That compares the best order of each sort on the structure and k-points of the search's rougher runs, and so leaves out what each gains by relaxing.", "The remaining notes are on the crystal's structure and ground state.", "A U works against bonds between atoms of Mo or W, and favours moments in their place. In this crystal, atoms of Mo or W have moments, and their polyhedra share edges or faces. Not all such neighbours really bond. But if these do, their moments, their couplings and the gap may be false, and a form with shorter bonds may be more stable. An oxide may also seem much more stable than it is: of 36 with such moments, the U lowered the energy above the hull in 28, and by over 100 meV per atom in 11."]}}